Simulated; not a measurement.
{"step": "Al(C2H5)* → Al* + C2H5*", "face": "Al₃Sc(111)", "about": "Part of a network of reactions for the thermal atomic layer deposition of Al3Sc on itself. The slab was cut from the crystal at rev-vdW-DF2's lattice (a = 4.094 Å), and is 7.3 Å thick, with its lowest 50% of atoms held and Al and Sc outermost. In rev-vdW-DF2 it had the lowest surface energy of 9 endings of 5 low-index faces that aren't polar, each in its smallest cell, at chemical potentials midway between those of the film's equilibria with its two neighbouring solids. In rev-vdW-DF2's tests of this slab with Cl, CO and an adatom, a finer k-mesh than the energies' moved an energy of adsorption by up to 0.03 eV (2.3%), a wider cell (where the site was the same) by 0.04 eV (2.8%), and more held layers by 0.11 eV (7.6%), where the percentages are of those energies' mean size.", "method": "Plane-wave PAW DFT in our DFT code. rev-vdW-DF2 made the structures and vibrations, from starts that learned potentials proposed, and r²SCAN+rVV10, optB88-vdW and RPBE are single points on those structures. optB88-vdW is close kin to rev-vdW-DF2, so their agreement shows little, and RPBE has no dispersion, so it binds large fragments too weakly. A star marks what is adsorbed. Each fragment is alone in its cell on a clean face, where a film that grows is crowded and rough. Energies are electronic, with no zero-point energy unless they say so. The slab is Al48Sc16, with its lowest 32 atoms held, in a cell of 1.16 nm² by 25 Å, with a dipole correction. Its k-mesh is 2×2 shifted for structures and 3×3 shifted for energies, which are extrapolated from a Gaussian smearing of 0.2 eV. Each energy had a search for lower electronic states. rev-vdW-DF2's also tested for a magnet, and the other methods have spin only where it found one. Wavenumbers are with the slab held still, so by the reduced mass the stretch of a bond to one of its atoms is too low, by up to about half where that atom is much the lighter. Reactants and products are each at their lowest found, and apart, from runs that aren't among those timed here. Atoms count as bonded within 1.22 times the sum of their covalent radii plus 0.1 Å, and hollows of different stacking aren't told apart.", "search": "The learned potential PET-MAD began 18 scans and 40 guesses with the bonds half made, and refined the lowest, which it also tried at 24 other places. Another learned potential climbed from 32 copies of the lowest tops. DFT tried 3 of the lowest paths, and a lower one may exist. Moves between sites and conformers are taken to be faster than the step. One calculator jumped between all these structures, which is the likely cause of any warning on its trajectory's energy.", "known_errors": ["Against 15 barriers of small molecules on Ru, Rh, Ir and NiAl, derived from measurements (three are those of functionals that match molecular beams, one of them RPBE), the mean absolute error was 0.41 eV (46% of the mean size) in rev-vdW-DF2, 0.50 (55%) in r²SCAN+rVV10, 0.35 (39%) in optB88-vdW and 0.16 (18%) in RPBE. On average rev-vdW-DF2 put the 7 from the gas 0.56 eV (77%) too low, the 5 splittings on the surface 0.29 eV (31%) too low and the 3 recombinations 0.28 eV (22%) too high. In rev-vdW-DF2, 29 differences between them of over 0.2 eV (0.87 on average) were 58% off, and 86% had the right sign. So rev-vdW-DF2 missed our pass mark (0.2 eV and 25%, with differences under 50% off and 85% right in sign). RPBE met it. Trends between faces are barely tested. No measured case had a halogen, a precursor or a large ligand, or was on Mo or a silicide.", "In all 26 whole reactions that were checked against tabulated enthalpies (of metal halides, carbonyls and RuO₄), all four methods put the way from the gaseous precursor to the film too far uphill, by a mean 1.6 to 1.9 eV a molecule (47% to 57% of the mean size). Their spread doesn't show this error, and how it's shared among the steps is unknown.", "A random 162 steps were searched again on PET-MAD alone, about three times as hard and from another seed. In rev-vdW-DF2 its top was over 0.1 eV lower (about 14% of a typical barrier) in 24, and that much higher in 11. Only 10 of the lower ones were converged saddles that lead to the products, and those were at most 0.5 eV lower.", "As a test of the program alone, VASP made r²SCAN+rVV10 single points on the same structures for 1099 steps of smaller fragments without spin. Its barriers differed from our DFT code's by a mean 0.004 eV (0.6% of their mean size), and by at most 0.03."], "outcome": "The top is a saddle that was converged on DFT's forces, with a negative curvature along its mode. DFT relaxations from its two sides gave the structures before and after it. Those could stop at 0.05 eV/Å, so either may be a shelf and no true minimum.", "top_above_the_reactants_eV": {"rev-vdW-DF2": 1.14, "r²SCAN+rVV10": 1.31, "optB88-vdW": 1.14, "RPBE": 1.38, "range": "0.24 eV, 19% of their mean size (0.17 eV without RPBE)"}, "reaction_energy_eV": {"rev-vdW-DF2": 0.2, "r²SCAN+rVV10": 0.19, "optB88-vdW": 0.25, "RPBE": 0.58, "range": "0.39 eV, 128% of their mean size (0.06 eV without RPBE)", "signs": "agree"}, "rates": {"about": "By transition-state theory, at kT/h over the highest in free energy of the top and the two sides, with no tunnelling, diffusion or count of equivalent paths. Where two fragments meet, a constant is per site, and is to be multiplied by both coverages. The adsorbate's atoms vibrate harmonically on a rigid slab, with imaginary modes and those under 50 cm⁻¹ raised to that, which understates the entropy of what is loosely bound.", "°C": [200, 300, 400], "forward": {"rev-vdW-DF2_zero_point_change_to_the_top_eV": -0.09, "rev-vdW-DF2_prefactor_over_the_top_at_300_°C_per_s": "6.3e+12", "log10_rate_constant_per_s": {"rev-vdW-DF2": [1.5, 3.5, 4.9], "r²SCAN+rVV10": [-0.3, 2.0, 3.7], "optB88-vdW": [1.5, 3.5, 4.9], "RPBE": [-1.1, 1.4, 3.2], "range": [2.6, 2.1, 1.7], "range_without_RPBE": [1.8, 1.5, 1.2]}}, "backward": {"rev-vdW-DF2_zero_point_change_to_the_top_eV": -0.06, "rev-vdW-DF2_prefactor_over_the_top_at_300_°C_per_s": "6.5e+13", "log10_rate_constant_per_s": {"rev-vdW-DF2": [4.3, 6.1, 7.3], "r²SCAN+rVV10": [2.5, 4.5, 5.9], "optB88-vdW": [4.9, 6.5, 7.6], "RPBE": [5.8, 7.3, 8.3], "range": [3.3, 2.8, 2.4], "range_without_RPBE": [2.4, 2.0, 1.7]}}}, "in_rev-vdW-DF2": {"apart": {"Al(C2H5)*": "Al to 3 Al", "Al*": "Al to 3 Al", "C2H5*": "C to 1 Al and 1 Sc; C to 1 Sc"}, "along_the_path": {"before": {"eV_against_the_top_on_the_structures_mesh": -1.15, "parting_Al1–C2_Å": 1.99, "bonded": "Al to 3 Al"}, "top": {"eV_against_the_top_on_the_structures_mesh": 0.0, "parting_Al1–C2_Å": 2.93, "bonded": "Al to 3 Al and 1 Sc; C to 1 Sc; H to 1 Sc"}, "after": {"eV_against_the_top_on_the_structures_mesh": -0.81, "parting_Al1–C2_Å": 4.05, "bonded": "Al to 3 Al; C to 1 Al and 1 Sc; H to 1 Sc"}}, "at_the_top": {"bonds_to_the_slab_Å": {"Al1–Al(s)": [2.58, 2.6, 2.7], "Al1–Sc(s)": [3.33], "C2–Sc(s)": [2.25], "H3–Sc(s)": [2.18]}, "own_bonds_Å": {"C2–H3": 1.13, "C2–H4": 1.11, "C2–C5": 1.52, "C5–H6": 1.1, "C5–H7": 1.1, "C5–H8": 1.1}, "bader_charge_e": -0.35, "bader_charges_e": {"Al1": 0.2, "C2": -0.44, "H3": -0.07, "H4": -0.02, "C5": 0.03, "H6": -0.01, "H7": -0.02, "H8": -0.03}, "work_function_eV": {"clean": 4.43, "with_it": 4.33}, "d_band_centre_of_the_bonded_atoms_when_clean_eV": 1.95, "largest_move_of_a_slab_atom_Å": 0.42, "wavenumbers_cm-1": "74i 39 56 106 155 170 192 209 286 446 834 898 993 1096 1195 1343 1354 1418 1436 2614 2896 2918 2936 2971", "structure_Å": "Al1 0.00 0.00 1.66; C2 0.09 2.82 2.45; H3 0.06 3.93 2.19; H4 -0.91 2.60 2.86; C5 1.18 2.60 3.48; H6 1.03 3.18 4.41; H7 2.18 2.86 3.09; H8 1.23 1.54 3.79; Sc(s) -0.04 3.00 0.21; Al(s) -0.06 -2.09 -0.05; Al(s) -1.72 0.66 -0.18; Al(s) 1.65 0.68 -0.21"}}, "run_times": ["a search for a fragment's poses with the learned potential PET-MAD (72 atoms): 541 s on 16 vCPUs (AMD EPYC).", "a search for a step's saddles with the learned potential PET-MAD (72 atoms): 1,274 s on 16 vCPUs (AMD EPYC).", "rev-vdW-DF2 search for a saddle and its ends in our DFT code, with the learned potential PET-MAD choosing the steps, 2 runs (72 atoms): 561 to 814 s each on 16 vCPUs (AMD EPYC).", "rev-vdW-DF2 relaxation of a slab in our DFT code (64 atoms): 17 s on 16 vCPUs (AMD EPYC).", "rev-vdW-DF2 single point on a slab in our DFT code, with a search for lower electronic states, 3 runs (64 to 72 atoms): 14 to 184 s each on 16 vCPUs (AMD EPYC).", "r²SCAN+rVV10 single point on a slab in our DFT code, with a search for lower electronic states, 2 runs (64 to 72 atoms): 59 to 78 s each on 16 vCPUs (AMD EPYC).", "optB88-vdW single point on a slab in our DFT code, with a search for lower electronic states, 2 runs (64 to 72 atoms): 23 to 49 s each on 16 vCPUs (AMD EPYC).", "RPBE single point on a slab in our DFT code, with a search for lower electronic states, 2 runs (64 to 72 atoms): 12 to 27 s each on 16 vCPUs (AMD EPYC).", "searches for saddles and their ends with a learned potential, and not DFT (72 atoms): 21 s on one shared H100.", "rev-vdW-DF2 force constants of an adsorbate by finite differences in our DFT code, 2 runs (72 atoms): 201 to 383 s each on 16 vCPUs (AMD EPYC)."]}